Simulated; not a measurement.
{"title": "ClF₃ breaking its Cl–F bond, on bare Ag(111)", "sort": "an etchant's dissociation", "process": "chemical etching, by neutral molecules or atoms in a vacuum, with no ions, light or solvent", "equation": "the surface + ClF₃(g) → ClF₂ (on 3 Ag) + F (on 3 Ag)", "notation": "A star marks an atom that is bound to the rest of the solid, a dot a dangling bond, and (g) one molecule or atom in the gas.", "surface": "bare Ag(111).", "molecules": ["ClF₃, chlorine trifluoride"], "series": [{"series": "A molecule breaks one of its bonds on a bare surface (the surface: bare Ag(111))", "what_changes": "the etchant", "here": "ClF₃"}, {"series": "A molecule breaks one of its bonds on a bare surface (the etchant: ClF₃)", "what_changes": "the surface and its site", "here": "bare Ag(111)"}], "method": {"slab": "The slab was cut from the bulk crystal, with 4 atomic layers. The lowest 2 are held at the bulk's places. For this record DFT relaxed all but the 32 held atoms of the slab's 64 (Ag₆₄), in a periodic cell of 11.53 by 11.53 Å at 120° (1.15 nm²) that is 25 Å high.", "dft": "Plane-wave PAW DFT, with a cutoff of 570 eV (around which the plane waves fade out), a 4×4 mesh of k-points shifted from Γ by 0.5 and 0.5 of a step, Gaussian smearing of 0.2 eV and a dipole correction. Each gas is one molecule in a box, at the same cutoff. Structures were converged on r²SCAN+rVV10's own forces, to 0.03 eV/Å unless a doubt says otherwise, by our optimiser, in which a learned potential only chooses the next point. Each energy is then a single point with a search for lower electronic states, magnetic ones included. The values in rev-vdW-DF2 and RPBE are such single points on r²SCAN+rVV10's structures, and not those methods' own minima or saddles. RPBE has no dispersion term, so can put a state that dispersion binds, as it does a large adsorbed molecule, far too high.", "search": "Paths were searched with the potential PET-MAD (PET-MAD-S 1.6, learned from r²SCAN without spin), with D3(BJ) added. From 4 choices of reacting atoms it relaxed 80 poses with the bonds half made, tried to climb from 16 of them to saddles, and drove the bonds from 10 other starts, and found 10 paths, repeats included. The choices were of these sorts: with only F drawn to Ag; with F drawn to Ag and Cl to Ag. One of the lowest paths was then tried in DFT. A lower path, or another reaction altogether, may exist. Any barrier between the gas and the path's start wasn't searched for in DFT. Beside those counts, a second search from 27 new starts, with another learned potential, offered DFT no further path. The lowest product was sought from poses of the whole gas, and then by 613 relaxations in another learned potential, with the fragments set down at random sites or as in like cases' products. DFT relaxed 4 of the forms that those searches gave. The times that are listed leave out those searches' runs on the potentials.", "zero_point_terms": "They are harmonic, from the vibrations of 5 atoms at and around the reacting bonds, with all the others held."}, "known_errors": ["This sort of step hasn't been checked against measurements. Where 17 saddles from the same search were set against experiments, mostly for small molecules on silicon and metals, r²SCAN+rVV10's energy from the gas was off by 0.38 eV on average (70% of their mean size), and too low in 16. In a related check of 14 measured bonds of H, O, Cl and I atoms to metals, r²SCAN+rVV10 overbound by a mean 12% (28% in the four with a halogen), where RPBE erred by 5%.", "In a random 44 steps with a whole barrier, a harder search from another seed moved that by a mean 0.04 eV (3%), and lowered no highest saddle by over 0.05 eV, but in two it found only a barrier 0.3 or 0.5 eV (5 or 48%) higher. Of eight with a partial or stray path, it lowered one by 1.05 eV (75% of those barriers' mean). Of 11 with no barrier, it gave a saddle in one. ", "Energies are electronic ones, extrapolated to no smearing, with no zero-point, thermal or entropy terms and no spin–orbit coupling. They hold for this slab and coverage, and the slab's size wasn't varied for this case."], "reacting_bonds": {"mechanism_searched": "One Cl–F bond parts. The halves were drawn towards open atoms of the surface, but are free to end anywhere, or to part further.", "site_and_mechanism": "with only F drawn to Ag", "bonds_to_break": ["F67–Cl65"], "pairs_that_the_search_drew_together": ["Ag49–F67"]}, "outcome": "No barrier was found along this path. DFT followed it downhill to the reacted state. It starts 0.46 eV below the reactants apart, with the gas's nearest atom 3.3 Å from one of the surface's. The lowest product found with no other bond of the gas parted is ClF₂ (on 4 Ag) + F (on 3 Ag).", "values": [{"quantity": "barrier from the path's start to its end", "definition": "No saddle was found, in r²SCAN+rVV10. The other methods didn't test that.", "eV": {"r²SCAN+rVV10": 0.0}}, {"quantity": "reaction energy", "definition": "The energy of the path's end less that of the reactants apart. It's negative where the step releases energy. The product is the minimum in which this path ends, and may not be the lowest.", "eV": {"r²SCAN+rVV10": -4.86, "rev-vdW-DF2": -4.08, "RPBE": -3.22}, "agreement": "The slab's 2 methods with dispersion agree on the sign, and span 0.78 eV, or 16% of r²SCAN+rVV10's value. RPBE, without dispersion, has the same sign as r²SCAN+rVV10.", "zero_point_term_to_add_eV": {"r²SCAN+rVV10": -0.03}}, {"quantity": "reaction energy to the lowest product found", "definition": "The energy of the same bond's splitting, to the lowest product of a separate search over sites and conformers, which a learned potential proposed and DFT relaxed. No path to that product was calculated. This case's series take this value. In it Cl65 is bonded to F66, F68, Ag61 and Ag60; F67 is bonded to Ag49, Ag50 and Ag54.", "eV": {"r²SCAN+rVV10": -4.92, "rev-vdW-DF2": -4.14, "RPBE": -3.27}, "agreement": "The slab's 2 methods with dispersion agree on the sign, and span 0.78 eV, or 16% of r²SCAN+rVV10's value. RPBE, without dispersion, has the same sign as r²SCAN+rVV10."}], "states": {"about": "All of these are r²SCAN+rVV10's, unless a key names another method. An atom's number is its place in the cell, and a bonded neighbour is any atom within about 1.3 times the sum of the covalent radii, which at a saddle can be a mere contact. Energies count from the surface before the step, with any arriving gas far away. Where a molecule has no bound empty level, its LUMO is a state of its box. A d band's centre is taken from 10 eV below the Fermi level to 5 eV above. The dipole is the whole cell's, and is positive where its positive end is on top.", "in_order": [{"state": "the surface before the step", "is": "a minimum", "bonded_neighbours_Å": {"Ag49": "9 Ag at 2.88 to 2.88"}, "bader_charges_e": {"Ag49": -0.02}, "work_function_eV": 4.51, "d_band_centres_from_the_fermi_level_eV": {"Ag49": -4.42}, "dipole_e_Å": 0.0}, {"state": "the arriving gas", "is": "a molecule of ClF₃", "lengths_Å": {"F67–Cl65": 1.61}, "bonded_neighbours_Å": {"Cl65": "F67 1.61, F66 1.71, F68 1.71", "F67": "Cl65 1.61"}, "bader_charges_e": {"Cl65": 1.31, "F67": -0.37}, "homo_lumo_gap_eV": {"r²SCAN+rVV10": 3.45}}, {"state": "the path's start", "is": "no minimum, but the point from which DFT's free relaxation began, as the potential's search placed it", "energy_eV": -0.46, "lengths_Å": {"F67–Cl65": 1.94, "Ag49–F67": 3.28}}, {"state": "the path's end", "is": "a minimum", "energy_eV": -4.86, "lengths_Å": {"F67–Cl65": 3.46, "Ag49–F67": 2.32}, "bonded_neighbours_Å": {"Ag49": "F67 2.32, 9 Ag at 2.83 to 3.00", "Cl65": "F68 1.87, F66 1.87, Ag50 2.66", "F67": "Ag52 2.27, Ag64 2.28, Ag49 2.32"}, "bader_charges_e": {"Ag49": 0.23, "Cl65": 0.33, "F67": -0.71, "sum over the atoms from the gas": -1.49}, "work_function_eV": 5.35, "dipole_e_Å": -0.51, "other_bonds_since_the_reactants": "Ag50–Cl65, Ag52–F67, Ag54–F68, Ag61–F66 and Ag64–F67 formed"}]}, "structures": {"about": "Positions in Å of the reacting groups and the atoms that hold them, with the vacuum along +z. The minima and saddles are r²SCAN+rVV10's. The slab is periodic in its plane, so two bonded atoms may be printed a cell apart.", "the path's start": "Ag49 0.00 6.66 13.18; Ag50 -1.45 9.16 13.09; Ag52 1.44 4.17 13.06; Ag54 1.44 9.16 13.06; Ag61 -2.89 6.66 13.08; Ag64 -1.45 4.17 13.06; Cl65 -0.41 8.12 17.55; F66 -2.01 8.14 16.75; F67 0.08 6.59 16.46; F68 1.16 8.07 18.29", "the path's end": "Ag49 0.02 6.69 13.04; Ag50 -1.47 9.20 12.99; Ag52 1.52 4.12 13.05; Ag54 1.49 9.18 13.05; Ag61 -2.94 6.64 13.05; Ag64 -1.52 4.11 13.06; Cl65 -0.88 8.17 15.36; F66 -2.52 7.27 15.26; F67 0.01 4.93 14.55; F68 0.76 9.06 15.31"}, "run_times": ["search for the step's paths with the learned potential PET-MAD and D3(BJ) (68 atoms): 1,193 s on 16 vCPUs (AMD EPYC).", "starts for a second search with the learned potential PET-MAD and D3(BJ) (68 atoms): 333 s on 8 vCPUs (AMD EPYC).", "searches for saddles and their ends with a learned potential, and not DFT (68 atoms): 41 s on one shared H100.", "r²SCAN+rVV10 relaxation, with the learned potential PET-MAD choosing the steps, 5 runs (64 to 68 atoms): 266 to 1,220 s each on 16 vCPUs (AMD EPYC 9755, Intel Xeon 6975P-C, Intel Xeon Platinum 8375C).", "r²SCAN+rVV10 single point, with a search for lower electronic states, 7 runs (64 to 68 atoms): 614 to 2,000 s each on 16 vCPUs (AMD EPYC, AMD EPYC 9755, Intel Xeon, Intel Xeon 6975P-C).", "r²SCAN+rVV10 relaxation of a molecule in the DFT code, with the learned potential PET-MAD choosing the steps (4 atoms): 16 s on 8 vCPUs (AMD EPYC).", "r²SCAN+rVV10 single point of a molecule in the DFT code, with a search for lower electronic states (4 atoms): 16 s on 8 vCPUs (AMD EPYC).", "r²SCAN+rVV10 search for saddles and their ends in the DFT code, with the learned potential PET-MAD choosing the steps (68 atoms): 3,991 s on 16 vCPUs (Intel Xeon).", "r²SCAN+rVV10 search for saddles and their ends in the DFT code, with the learned potential PET-MAD choosing the steps (68 atoms): 3,532 s on 32 vCPUs (Intel Xeon).", "r²SCAN+rVV10 single point, with a search for lower electronic states, 2 runs (68 atoms): 729 to 789 s each on 32 vCPUs (Intel Xeon).", "rev-vdW-DF2 single point, with a search for lower electronic states, 3 runs (64 to 68 atoms): 396 to 1,099 s each on 16 vCPUs (AMD EPYC, AMD EPYC 9755).", "RPBE single point, with a search for lower electronic states, 3 runs (64 to 68 atoms): 345 to 1,360 s each on 16 vCPUs (AMD EPYC, AMD EPYC 9755).", "rev-vdW-DF2 single point of a molecule in the DFT code, with a search for lower electronic states (4 atoms): 15 s on 8 vCPUs (AMD EPYC).", "RPBE single point of a molecule in the DFT code, with a search for lower electronic states (4 atoms): 6 s on 8 vCPUs (AMD EPYC).", "r²SCAN+rVV10 force constants by finite differences in the DFT code, 2 runs (64 to 68 atoms): 695 to 3,831 s each on 16 vCPUs (Intel Xeon).", "r²SCAN+rVV10 force constants by finite differences in the DFT code (4 atoms): 137 s on 8 vCPUs (Intel Xeon)."]}